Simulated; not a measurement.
{"formula": "CuZnTi(PO4)3", "space_group": "R3c", "property": "altermagnetism and spin splitting", "method": {"name": "r²SCAN", "program": "dft", "known_error": "Its classing of a given order agreed with a second analysis for all 137 antiferromagnets in our tests, and r²SCAN overstated the largest splitting by 40% in the one metal that we set against photoemission (Yang et al., arXiv:2405.12575)."}, "notes": ["In the calculated order, spins are opposed in all of the Cu–Cu pairs at 5.97 Å and in none at 8.38 Å. The real crystal's pattern can be another.", "The remaining notes are on the crystal's structure and ground state.", "r²SCAN can choose the wrong magnetic order, or give one to a crystal that really has none."], "caution": "The crystal's structure or ground state is in some doubt; see the notes after the results.", "structure": {"cell": {"a": 8.504, "c": 20.391}, "sites": [["Cu", "6a", 0, 0, 0.0017], ["Zn", "6a", 0, 0, 0.142], ["Ti", "6a", 0, 0, 0.2876], ["P", "18b", 0.0408, 0.3722, 0.0624], ["O", "18b", 0.0179, 0.1811, 0.0683], ["O", "18b", 0.1336, 0.4684, 0.1248], ["O", "18b", 0.1477, 0.4754, 0.001], ["O", "18b", 0.1692, 0.4827, 0.3866]], "relaxed_in": "r²SCAN", "starting_structure": "a calculated one from the Materials Project"}, "values": {"is_altermagnet": true, "largest_spin_moment_within_a_sphere_μB": 1.08, "wave_type": "g", "mean_splitting_in_the_top_1_eV_of_filled_states_eV": 0.009, "mean_splitting_in_the_bottom_1_eV_of_empty_states_eV": 0.004, "largest_splitting_in_those_filled_states_eV": 0.1, "is_clearly_below_other_sorts_of_order": true, "best_other_order_less_best_altermagnet_meV_per_magnetic_atom": 12}, "ground_state": {"method": "r²SCAN", "program": "dft", "energy_above_hull_meV_per_atom": 62, "magnetic_order": "antiferromagnetic"}, "notes_on_the_results": {"notes": ["It is an altermagnet, of g-wave type. No translation or inversion takes one spin's atoms to the other's, but a glide reflection does. So the two spins' bands are split, with a sign that changes across four surfaces through Γ. Of the orders that were searched, the best that isn't an altermagnet lies 12 meV per Cu higher. That compares the best order of each sort on the structure and k-points of the search's rougher runs, and so leaves out what each gains by relaxing. An order that alternates from cell to cell is no altermagnet. For each of the 3 distinct ways to double the cell, the one that is most like this order was also run, with no atom moved from this order's own relaxed structure. The lowest of those, which alternates across the (012) planes, lies 18 meV per Cu higher. The energy that is given for the best other order counts the lowest of the doubled cells too.", "The splittings leave out spin–orbit coupling, and are between each band and the same band of the other spin at its k-point. A mean splitting is over a mesh of 251 k-points that is skewed to keep off the planes where symmetry allows no splitting. The largest splitting found in the top 1 eV of the filled states is 0.10 eV, between −1.03 and −0.93 eV from the valence top, at a point near k = (0.31, 0.17, 1.21). Bands are paired in order of energy, which understates a splitting where they cross. Here k is in the reciprocal axes of the conventional cell.", "The remaining notes are on the crystal's structure and ground state.", "Without a U, the gap in r²SCAN of a compound with moments on an open d shell can be several times too narrow."]}, "run_times": {"this_property": ["r²SCAN single point with band energies (36 atoms, 98 k-points, bands at 125 k-points, spin-polarised): 2.2 min on 16 vCPUs (AMD EPYC).", "r²SCAN single point, 4 runs (spin-polarised): from 19 s (36 atoms, 4×4×4 k-mesh) to 1.8 min (72 atoms, 32 k-points) on 16 vCPUs (AMD EPYC), summing to 3.4 min.", "Together these used 90 vCPU-minutes."]}}